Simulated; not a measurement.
{"series": "Splitting the dimer of ZrZ4, in the gas", "what_changes": "the ligand Z", "about": "These values are gathered from the members' own records, and the series may have further members that aren't given here. A pair of members is compared in the methods that have both. The methods disagree on it if two put it in opposite orders, each by more than any stated margin, and it's otherwise too close to tell if one is within that margin. Signs are counted likewise. A percentage is null where the mean size is within the margin. Agreement between methods doesn't show that they're right.", "quantities": [{"quantity": "the reaction's enthalpy at 298 K, in kJ/mol", "methods_and_checks": ["Single points, in Gaussian bases, on PBE0-D3(BJ) structures, with shared vibrational and spin–orbit terms. CCSD(T) is in a triple-zeta basis, with MP2's correction to quadruple zeta. A member may never have been made. The check that follows covers only the members that are marked as within it. On 20 measured enthalpies of splitting dimers (halides of Li, Na, K, Al, Ga, In, Sn and Fe, and Al2Me6), ωB97M-V is off by a mean of 5 kJ/mol (3.1%), and passes the marks that were set beforehand."], "members": [{"member": "ZrH4 (Z = H)", "note": "The dimer is bridged by 3 H.", "ωB97M-V": 169.6, "PBE0-D3(BJ)": 193.8, "r²SCAN-D4": 188.7, "ωB97M(2)": 183.8, "CCSD(T)": 185.6}, {"member": "ZrMe4 (Z = Me)", "note": "The dimer is bridged by 2 Me.", "ωB97M-V": 46.4, "PBE0-D3(BJ)": 41.2, "r²SCAN-D4": 36.8, "ωB97M(2)": 54.9, "CCSD(T)": 60.8}, {"member": "ZrEt4 (Z = Et)", "note": "The dimer is bridged by 3 Et.", "ωB97M-V": 80.8, "PBE0-D3(BJ)": 62.0, "r²SCAN-D4": 50.4, "ωB97M(2)": 89.1}, {"member": "Zr(nPr)4 (Z = nPr, propyl)", "note": "The dimer is bridged by 2 nPr.", "ωB97M-V": 73.7, "PBE0-D3(BJ)": 63.9, "r²SCAN-D4": 53.9, "ωB97M(2)": 84.4}, {"member": "Zr(iPr)4 (Z = iPr, isopropyl)", "note": "The lowest dimer found is a loose pair, with no bonded bridge.", "ωB97M-V": 34.3, "PBE0-D3(BJ)": 32.9, "r²SCAN-D4": 26.4, "ωB97M(2)": 30.4}, {"member": "Zr(vinyl)4 (Z = vinyl, vinyl)", "note": "The dimer is bridged by 3 vinyl.", "ωB97M-V": 81.2, "PBE0-D3(BJ)": 78.7, "r²SCAN-D4": 63.7, "ωB97M(2)": 90.4}, {"member": "ZrPh4 (Z = Ph)", "note": "The dimer is bridged by 2 Ph.", "ωB97M-V": 103.7, "PBE0-D3(BJ)": 89.1, "r²SCAN-D4": 72.6, "ωB97M(2)": 117.3}, {"member": "Zr(SiH3)4 (Z = SiH3, silyl)", "note": "The dimer is bridged by 3 SiH3. ωB97M-V's reaction energy is 31 kJ/mol below CCSD(T)'s 472 (both electronic), so the main value is unsure. Its own record has more doubts.", "ωB97M-V": 429.1, "PBE0-D3(BJ)": 482.3, "r²SCAN-D4": 434.3, "ωB97M(2)": 483.9, "CCSD(T)": 460.2}, {"member": "ZrF4 (Z = F)", "note": "The dimer is bridged by 2 F.", "ωB97M-V": 97.2, "PBE0-D3(BJ)": 83.0, "r²SCAN-D4": 94.9, "ωB97M(2)": 97.4, "CCSD(T)": 104.5}, {"member": "ZrCl4 (Z = Cl)", "note": "The dimer is bridged by 2 Cl.", "ωB97M-V": 42.4, "PBE0-D3(BJ)": 39.1, "r²SCAN-D4": 35.3, "ωB97M(2)": 45.4, "CCSD(T)": 43.0}, {"member": "ZrBr4 (Z = Br)", "note": "The dimer is bridged by 2 Br.", "ωB97M-V": 34.3, "PBE0-D3(BJ)": 34.6, "r²SCAN-D4": 22.7, "ωB97M(2)": 37.8, "CCSD(T)": 37.6}, {"member": "ZrI4 (Z = I)", "note": "The dimer is bridged by 3 I.", "ωB97M-V": 45.1, "PBE0-D3(BJ)": 49.1, "r²SCAN-D4": 14.1, "ωB97M(2)": 47.6, "CCSD(T)": 43.0}, {"member": "Zr(NCO)4 (Z = NCO, isocyanato)", "note": "The dimer is bridged by 2 NCO.", "ωB97M-V": 103.0, "PBE0-D3(BJ)": 91.7, "r²SCAN-D4": 92.9, "ωB97M(2)": 113.0}, {"member": "Zr(NH2)4 (Z = NH2, amido)", "note": "The dimer is bridged by 3 NH2.", "ωB97M-V": 159.7, "PBE0-D3(BJ)": 146.9, "r²SCAN-D4": 147.5, "ωB97M(2)": 167.3, "CCSD(T)": 174.7}, {"member": "Zr(NHMe)4 (Z = NHMe, methylamido)", "note": "The dimer is bridged by 3 NHMe.", "ωB97M-V": 168.6, "PBE0-D3(BJ)": 150.0, "r²SCAN-D4": 146.4, "ωB97M(2)": 174.0}, {"member": "Zr(NMe2)4 (Z = NMe2, dimethylamido)", "note": "The dimer is bridged by 2 NMe2.", "ωB97M-V": 88.9, "PBE0-D3(BJ)": 73.4, "r²SCAN-D4": 66.3, "ωB97M(2)": 86.8}, {"member": "Zr(NEtMe)4 (Z = NEtMe, ethylmethylamido)", "note": "The dimer is bridged by 2 NEtMe.", "ωB97M-V": 73.1, "PBE0-D3(BJ)": 58.1, "r²SCAN-D4": 47.8, "ωB97M(2)": 70.3}, {"member": "Zr(OH)4 (Z = OH, hydroxo)", "note": "The dimer is bridged by 2 OH.", "ωB97M-V": 136.7, "PBE0-D3(BJ)": 128.5, "r²SCAN-D4": 138.6, "ωB97M(2)": 141.5, "CCSD(T)": 147.1}, {"member": "Zr(OMe)4 (Z = OMe, methoxo)", "note": "The dimer is bridged by 2 OMe.", "ωB97M-V": 138.7, "PBE0-D3(BJ)": 124.6, "r²SCAN-D4": 133.5, "ωB97M(2)": 140.2}, {"member": "Zr(OEt)4 (Z = OEt, ethoxo)", "note": "The dimer is bridged by 2 OEt.", "ωB97M-V": 161.1, "PBE0-D3(BJ)": 143.6, "r²SCAN-D4": 150.4, "ωB97M(2)": 158.1}, {"member": "Zr(OiPr)4 (Z = OiPr, isopropoxo)", "note": "The dimer is bridged by 2 OiPr.", "ωB97M-V": 164.3, "PBE0-D3(BJ)": 145.5, "r²SCAN-D4": 149.3, "ωB97M(2)": 159.8}, {"member": "Zr(SH)4 (Z = SH, sulfanyl)", "note": "The dimer is bridged by 3 SH.", "ωB97M-V": 144.2, "PBE0-D3(BJ)": 148.2, "r²SCAN-D4": 123.1, "ωB97M(2)": 151.6, "CCSD(T)": 146.8}, {"member": "Zr(SMe)4 (Z = SMe, methanethiolato)", "note": "The dimer is bridged by 3 SMe.", "ωB97M-V": 197.1, "PBE0-D3(BJ)": 200.2, "r²SCAN-D4": 168.2, "ωB97M(2)": 207.8}], "agreement": {"margin": 4.0, "all methods": {"on_each_member's_sign": {"agree": 23, "disagree": 0}, "on_each_pair's_order": {"agree": 222, "disagree": 12, "too_close_to_tell": 19}}, "PBE0-D3(BJ) against ωB97M-V": {"on_each_member's_sign": {"agree": 23, "disagree": 0}, "on_each_pair's_order": {"agree": 233, "disagree": 2, "too_close_to_tell": 18}, "mean_difference": -4.9, "mean_absolute_difference_as_percent_of_the_mean_size": 10.5, "mean_absolute_difference_in_changes_between_members_as_percent_of_their_mean_size": 19.0}, "r²SCAN-D4 against ωB97M-V": {"on_each_member's_sign": {"agree": 23, "disagree": 0}, "on_each_pair's_order": {"agree": 228, "disagree": 6, "too_close_to_tell": 19}, "mean_difference": -13.7, "mean_absolute_difference_as_percent_of_the_mean_size": 13.3, "mean_absolute_difference_in_changes_between_members_as_percent_of_their_mean_size": 17.4}, "ωB97M(2) against ωB97M-V": {"on_each_member's_sign": {"agree": 23, "disagree": 0}, "on_each_pair's_order": {"agree": 238, "disagree": 1, "too_close_to_tell": 14}, "mean_difference": 6.94, "mean_absolute_difference_as_percent_of_the_mean_size": 6.9, "mean_absolute_difference_in_changes_between_members_as_percent_of_their_mean_size": 12.8}, "CCSD(T) against ωB97M-V": {"on_each_member's_sign": {"agree": 10, "disagree": 0}, "on_each_pair's_order": {"agree": 41, "disagree": 0, "too_close_to_tell": 4}, "mean_difference": 9.86, "mean_absolute_difference_as_percent_of_the_mean_size": 7.9, "mean_absolute_difference_in_changes_between_members_as_percent_of_their_mean_size": 9.4}}}]}